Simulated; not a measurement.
{"formula": "CuAuZn6", "space_group": "P-1", "property": "orbital make-up of the electronic states", "method": {"name": "r²SCAN, with Löwdin's projections of the states", "program": "our DFT code", "known_error": "In our tests on 61 crystals, our DFT code and VASP agreed within 0.05 eV on a centre and 1 point on a share nine times in ten, but another choice of orbitals often changes a share by 10 to 60% of itself, and typically moves a centre by 0.1 eV, or by 0.3 for an early metal's d and 0.7 for a metal's p."}, "notes": ["Our DFT code projects the states on free atoms' orbitals, made orthogonal by Löwdin's method, and our own script averages over energy, so counts and shares are approximate.", "A shell's centre is the mean energy of the middle 80% of its filled states, over all its element's atoms, and its marks are the means around their 10% and 90% points. Its count includes its share of the bonds, so a formally empty shell has one too.", "In our tests against measurement (in arXiv:1505.05245 and arXiv:2007.11150), r²SCAN put the d states of Zn and Cd 1.6 to 3.2 eV too high.", "Energies are from the Fermi level, and states are counted down to −12 eV, or −17 for Zn 3d. A shell may have gaps between its marks, so its centre is a mean and needn't be a level. Weight in a distant band can pull a mark far out, and the centre too.", "Densities of states are of both spins, and are converged to about 5%, except beside narrow peaks and in dips. Those at the Fermi level are averaged over about 0.1 eV, so beside a steep edge they take in its tail.", "These states are calculated without spin–orbit coupling, which would split Au 5d.", "The remaining notes are on the crystal's structure and ground state.", "The crystal's structure is within 0.1 Å of space group R-3."], "caution": "Some of these results are doubtful; see the notes after them.", "structure": {"cell": {"a": 4.887, "b": 4.887, "c": 4.886, "alpha": 94.77, "beta": 94.72, "gamma": 95.08}, "sites": [["Cu", "1a", 0, 0, 0], ["Au", "1h", 0.5, 0.5, 0.5], ["Zn", "2i", 0.0301, 0.4447, 0.7529], ["Zn", "2i", 0.2466, 0.9689, 0.5559], ["Zn", "2i", 0.4445, 0.7527, 0.0303]], "relaxed_in": "r²SCAN", "starting_structure": "a calculated one from the Alexandria database"}, "values": {"filled_shells": {"Cu 3d": {"electrons_per_atom": 9.8, "centre_eV": -3.12, "lower_mark_eV": -4.0, "upper_mark_eV": -2.4}, "Au 5d": {"electrons_per_atom": 9.8, "centre_eV": -5.3, "lower_mark_eV": -7.3, "upper_mark_eV": -3.9}, "Zn 3d": {"electrons_per_atom": 10.0, "centre_eV": -7.83, "lower_mark_eV": -8.5, "upper_mark_eV": -7.1}}, "states_at_the_fermi_level_per_eV_per_atom": 0.23, "mean_states_per_eV_per_atom_in_ranges_from_the_fermi_level": {"−1.5 to 0 eV": 0.29, "−0.3 to 0 eV": 0.24, "0 to 0.3 eV": 0.22, "0 to 1.5 eV": 0.19}, "shares_at_the_fermi_level_percent": {"Au 5d": 3, "Cu 3d": 3, "Zn 3d": 2, "the rest": 92}, "states_at_the_fermi_level_per_eV_per_atom_of_its_element": {"Cu 3d": 0.055, "Au 5d": 0.058, "Zn 3d": 0.006}}, "ground_state": {"method": "r²SCAN", "program": "our DFT code", "energy_above_hull_meV_per_atom": 56, "magnetic_order": "none"}, "notes_on_the_results": {"notes": ["Within 1.5 eV of the Fermi level the density of states, per eV and atom and averaged over about 0.1 eV, is highest (0.35) at −1.15 eV. Within 1.5 eV of the Fermi level it is lowest (0.16) at +0.85 eV.", "The rest of the states lies in shells that aren't named, such as most elements' outer s, or in no orbital, as between the atoms. At the Fermi level it is so large that the named shells are a poor description. Most metals' empty p shells aren't projected on, so their neighbours' counts and shares take in part of that weight."]}, "run_times": {"this_property": ["Our DFT code, r²SCAN single point with density of states (8 atoms, 8×8×8 k-mesh, 14×14×14 k-mesh for the density of states): 62 s on 16 vCPUs (AMD EPYC)."]}}